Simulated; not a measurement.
{"material": "amorphous SiO₂/largely crystalline HfO₂ with an oxide layer of 75% Pm and 25% Lu", "family": "dipole layers between amorphous silica and largely crystalline hafnia", "design": {"dopant": "Pm", "codopant": "Lu", "share": 25}, "added_cations_1e14_per_cm2": {"Lu": 1.81, "Pm": 5.44}, "method": "Learned potentials made this structure. NEP89 quenched the two films, and PET-MAD relaxed them, and then, with every mass set to 25 u, melted the middle of the stack at 5000 K, held it at 3200 K for 4.5 ps, cooled it to 1400 K in 9 ps and then to 100 K, and relaxed it. r²SCAN in our DFT code at 500 eV (PAW, Γ point, dipole correction) then relaxed it for up to 12 steps, towards 0.12 eV/Å. Atoms tagged 0 stayed where the potentials put them, and those tagged 2 moved as one body. The undoped stacks' and crystalline oxides' values were calculated beforehand in our DFT code, with the same PAW files. A threshold shift is the vacuum step of a blank, which is the same stack with a layer of HfO₂, less this stack's. The learned potential is poor for open 4f shells, so it melted La in place of Pm, and only the DFT relaxation tells the two apart. There Pm is trivalent, with its 4f electrons held in the core, so their levels are left out of the gap.", "check_against_measurements": {"summary": "This method missed its check against measured shifts twice. At first, against the stack with no layer, only three of La, Al, Y, Mg and Sc had the right sign, where four were asked. The blank was brought in after that, and Ti, Ta, Sr and three lanthanides were tried, the last with Y standing in for them in the melt. Differences between layers were then 0.32 V off (root mean square), where 0.25 was allowed and predicting no change gives 0.44. Against the blank, ten of the 11 shifts were too negative, and two of the three measured as positive weren't reproduced. The most negative shift was about twice the largest reported for it, and for the four new elements with negative measured shifts, differences were no better than predicting none. So the check supports a large change's direction, and not its size. Most measured doses are unknown, and two values are inferred from abstracts. The other elements, and the gap, thickness and energy, are unchecked.", "properties": {"threshold shift": {"bar": "missed, with differences between layers 0.32 V off, where 0.25 was allowed and predicting no change gives 0.44, and two of three measured positive shifts not reproduced", "least_change_taken_as_resolved": "0.75 V"}}}, "limits": "There is no silicon channel, gate metal or fixed charge, and the layer was put at the interface by hand. The potentials have no explicit long-range electrostatics. PET-MAD's energies favour large dipoles more than r²SCAN's do, so it probably exaggerates differences between layers. The slab's free faces can set its gap. The melt's height is fixed by an assumed volume for each oxide, which the added thickness mostly repeats.", "caution": "Some of these results are doubtful; see the notes after them.", "zero_of_the_shifts": "The blank only adds HfO₂ to HfO₂, which should shift nothing, yet its vacuum step lies 0.26 ± 0.05 V from that of the stack with no layer, for an unknown cause. So the zero of these shifts is unsure by about that much, and those from the blank were mostly more negative than the measured ones.", "cells": 128, "threshold_shift_V": {"mean": -0.465, "standard_error": 0.071}, "added_thickness_angstrom": {"mean": 2.615, "standard_error": 0.022}, "slab_gap_r2SCAN_plus_HSE06_opening_eV": {"mean": 4.994, "standard_error": 0.037}, "energy_per_cation_from_crystalline_oxide_eV": {"mean": -0.171, "standard_error": 0.031}, "single_cells_shifts_V": [0.38, -0.76, -1.21, -0.75, -1.08, 0.78, 0.07, -1.03, 0.77, 0.78, -0.37, -1.95, -0.39, -1.04, -0.21, -1.58, -0.55, -0.74, 0.0, 0.31, -1.24, 0.11, -0.27, -1.48, 0.35, 0.53, -0.67, 0.18, -0.14, 0.37, 0.26, -0.39, -2.52, -0.65, -0.27, -0.32, -2.35, 0.54, 0.1, -0.58, 0.19, 0.86, -0.71, -0.04, -1.33, 0.32, 0.2, 0.57, 0.32, -0.58, -1.08, -0.13, -0.9, -1.78, -1.8, -0.42, -1.38, -0.66, -0.77, -0.35, -0.71, -0.33, -0.7, -1.45, -2.4, -0.89, -0.32, 0.29, -1.35, -1.89, -0.83, 0.09, 0.78, -0.38, -0.3, -0.53, -0.85, -0.35, -0.16, -0.72, -1.38, -0.39, 0.41, -0.7, 0.64, -0.97, 0.14, -0.86, 0.03, -0.27, -0.51, -1.21, -1.0, -1.46, 0.14, -0.65, -0.95, 0.6, 0.16, -0.91, -2.04, -0.41, -0.19, -0.76, 0.39, -0.89, -0.19, -0.12, -0.47, -0.63, -0.94, -1.66, -1.17, -0.52, 0.26, -0.65, 1.31, -0.3, -1.06, -0.92, -1.65, 0.77, 2.23, 0.34, -1.53, 0.2, 1.14, -1.47], "report": "Means over 128 cells, each ± its standard error. Learned potentials melted, quenched and relaxed them, and r²SCAN relaxed their middles further.\nThreshold shift from the blank: −0.47 ± 0.07 V. Single cells scatter by 0.81 V, with quartiles of −0.94, −0.44 and +0.14 V.\nThat is a dipole of −0.17 ± 0.03 D for each added cation, counted positive where the hafnia's side is positive.\nFrom the stack with no layer, the shift would be −0.20 ± 0.08 V. The check against measurements didn't settle which zero is better.\nFormal ionic charges on the same atoms, with no electronic screening, would give −0.56 ± 0.31 V from the blank.\nIn 4 of the cells, HSE06 at fixed atoms moves the shift by −0.01 ± 0.02 V. That isn't included.\nNo measured shift was compared for Lu.\nNo measured shift was compared for Pm.\nLu: effective coordination number 5.2, with Lu–O bonds of 2.20 Å. Of its oxygens, 48% also bind Si and 52% Hf. Its depths have a standard deviation of 2.2 Å.\nPm: effective coordination number 5.3, with Pm–O bonds of 2.37 Å. Of its oxygens, 49% also bind Si and 55% Hf. Its depths have a standard deviation of 2.0 Å.\nAgainst the stack with no layer, Si–O–Si bridges change by −3.2 ± 0.2 a cell, and oxygens on just one Si by +6.5 ± 0.4. Against the blank, whose HfO₂ itself opens about two bridges, they change by −1.2 ± 0.2 and +2.4 ± 0.4.\nThickness added to the stack with no layer: +2.61 ± 0.02 Å. The melt was held 2.79 Å taller, by an assumed 38.5 Å³ for each added cation with its oxygen, so this thickness mostly repeats an input.\nGap of the whole slab: 4.99 ± 0.04 eV, against 5.09 in the blank. It is r²SCAN's mean of 3.93 eV, plus the 1.06 eV that HSE06 adds in 4 of the cells.\nIn r²SCAN the highest filled state lies 93% on O, with 22% in the two unmelted outer layers. In r²SCAN the lowest empty state lies 48% on O, 39% on Hf, 7% on Pm, 5% on Si, with 58% in the two unmelted outer layers. A state's shares are as our DFT code divides it among the atoms, and another division would give other shares.\nEnergy to take in a cation from Lu₂O₃ (space group 206, relaxed in r²SCAN in VASP) and Pm₂O₃ (space group 206, relaxed in r²SCAN in VASP): −0.17 ± 0.03 eV. It includes what the fast quench leaves in the glass.\nThe learned potential is poor for open 4f shells, so it melted La in place of Pm, and only the DFT relaxation tells the two apart. There Pm is trivalent, with its 4f electrons held in the core, so their levels are left out of the gap.\nr²SCAN's root mean square force on the melted atoms was 0.36 eV/Å before it relaxed them. The largest force left in a cell has a median of 0.11 eV/Å, and is at most 3.24.", "notes_on_the_results": {"known_limit": "Where our DFT code holds a lanthanide's 4f shell in the core, it uses pslibrary's PAW files with an added f projector. That projector was set by agreement with VASP, so a repeat in VASP isn't wholly independent. "}, "run_times": ["melt and quench of 2 cells with the learned potential PET-MAD, 64 runs (164 atoms): 3,929 to 6,379 s each on 4 vCPUs (AMD EPYC).", "r²SCAN relaxation in our DFT code, 128 runs (164 atoms): 197 to 1,053 s each on 16 vCPUs (AMD EPYC, Intel Xeon).", "HSE06 single point in our DFT code, 4 runs (164 atoms): 778 to 956 s each on 16 vCPUs (AMD EPYC, Intel Xeon)."]}